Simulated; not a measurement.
{"formula": "LaTe3", "space_group": "Cmcm", "property": "sound speeds, the Debye temperature, and rough estimates of the thermal conductivity", "method": {"name": "Christoffel's equation for sound, starting from the crystal as relaxed in MS2", "program": "VASP 6.6.1", "run_in": "MS2", "by_quantity": ["Debye temperature, longitudinal speed of sound, transverse speed of sound: MS2, from the elastic constants"], "in_general": "The elastic constants, from strained cells in the ground state's own method, give the speeds and the Debye temperature. Cahill's model gives the conductivity of a glass, and Slack's formula a rough one for the crystal, with no scattering calculated and the anharmonicity guessed from Poisson's ratio. In our test on 51 measured crystals, with r²SCAN's elastic constants, Slack's was typically off by a factor of 2.6, either way. The ground state's own program gives the stresses. Our own scripts fit the elastic constants to them, and apply the published formulas.", "caveats": ["MS2 has no long-range dispersion forces, so any speed that rests on contacts between neutral layers, chains or molecules is unsure."]}, "notes": ["MS2 has no long-range dispersion forces, so any speed that rests on contacts between neutral layers, chains or molecules is unsure."], "caution": "Some of these results are doubtful; see the notes after them.", "values": {"longitudinal_sound_speed_of_a_polycrystal_in_km/s": 2.93, "shear_sound_speed_of_a_polycrystal_in_km/s": 1.72, "Debye_mean_of_the_sound_speeds_in_km/s": 1.74, "highest_sound_speed_in_any_direction_in_km/s": 4.36, "lowest_sound_speed_in_any_direction_in_km/s": 1.24, "acoustic_impedance_of_a_polycrystal_in_MRayl": 19.7, "Debye_temperature_from_the_elastic_constants_in_K": 163, "least_lattice_thermal_conductivity_at_300_K_by_Cahill's_model_in_W/(m_K)": 0.34, "lattice_thermal_conductivity_at_300_K_by_Slack's_formula_in_W/(m_K)": null}, "structure": {"cell": {"a": 4.37, "b": 26.886, "c": 4.372}, "sites": [["La", "4c", 0, 0.1697, 0.25], ["Te", "4c", 0, 0.2945, 0.25], ["Te", "4c", 0, 0.5728, 0.25], ["Te", "4c", 0, 0.9273, 0.25]], "relaxed_in": "MS2", "starting_structure": "a calculated one from the Materials Project"}, "notes_on_the_results": {"notes": ["Sound, from the elastic constants by VASP's MS2: in a polycrystal 2.93 km/s lengthwise and 1.72 in shear, from a bulk modulus of 31.1 GPa, a shear modulus of 20.0 GPa and a density of 6.75 g/cm³. Its acoustic impedance is 19.7 MRayl.", "The three waves' speeds in km/s are 3.76, 2.78 and 1.24 along a; 2.02, 1.24 and 1.24 along b; 3.75, 2.78 and 1.24 along c. Over all directions they range from 1.24 to 4.36.", "Debye temperature: 163 K, from a mean speed of 1.74 km/s, which is over the single crystal's directions and weights the slowest waves most.", "Cahill's model gives 0.34 W/(m K) at 300 K for the conductivity that its lattice would have as a glass, which is roughly the least that it could have.", "In MS2 it is a metal, whose electrons carry and scatter heat, so Slack's estimate is left out.", "A strain moves atoms by up to 0.11 Å, so a constant may depend on the strain's size."]}, "run_times": {"this_calculation": ["The learned potential PET-OMat, finite-difference Hessian to precondition DFT's relaxation, 7 runs (8 atoms): 10 to 12 s each on 4 vCPUs (AMD EPYC), summing to 82 s.", "VASP, MS2 relaxation in a fixed cell for the elastic constants, 7 runs (8 atoms, 16×16×16 k-mesh): from 44 min to 4.3 h (both of those: 5 steps) on 32 vCPUs, summing to 14 h.", "VASP, MS2 single point for the elastic constants (8 atoms, 16×16×16 k-mesh): 30 min on 16 vCPUs (Intel Xeon).", "Together these used 460 vCPU-hours."]}}